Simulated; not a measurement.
{"formula": "LaCe(AsO4)2", "space_group": "I-4m2", "property": "effective masses", "method": {"name": "r²SCAN+U without spin–orbit coupling or phonons, as the bare bands' conductivity masses, averaged over each edge's carriers at 300 K", "program": "The DFT code and BoltzTraP2 26.3.1"}, "notes": ["A carrier's mass is the harmonic mean over directions.", "The distance to the next band is the least at one k-point, among the states within 0.1 eV of the edge.", "A density-of-states mass is that of one band with both spins which would hold as many carriers.", "The moments are held in their order, which a real crystal may have lost at 300 K. Another order, even of nearly the same energy, can halve or double a heavy mass.", "Values are capped at 50 mₑ. A heavier mass is only rough, and the interpolation's noise can make it far too light.", "These masses can depend strongly on the U, and with the same U two codes differed by a quarter in one of our tests. Real carriers in such a crystal may hop as small polarons, which are left out.", "Coordinates of k are in the reciprocal axes of the conventional cell.", "The remaining notes are on the crystal's structure and ground state.", "In our tests on UO₂, CeO₂ and CeF₃, the gap in r²SCAN+U was about 1 to 3 eV too narrow (against the measured gaps in Chen and Kaltsoyannis, J. Phys. Chem. C 126, 11426, 2022; Lukens et al., Chemical Science, 2023; and Itoh et al., Journal of Luminescence, 2009).", "r²SCAN+U can choose the wrong magnetic order, or give one to a crystal that really has none."], "caution": "Some of these results are doubtful; see the notes after them.", "structure": {"cell": {"a": 7.373, "c": 6.551}, "sites": [["La", "2a", 0, 0, 0], ["Ce", "2c", 0, 0.5, 0.25], ["As", "2b", 0, 0, 0.5], ["As", "2d", 0, 0.5, 0.75], ["O", "8i", 0.1778, 0, 0.6634], ["O", "8i", 0.3234, 0, 0.0854]], "relaxed_in": "r²SCAN+U (U = 1 eV on Ce)", "starting_structure": "a calculated one from the Alexandria database"}, "values": {"electron_mass_mₑ": 22, "electron_masses_by_direction_mₑ": {"in the ab plane": 41, "along c": 12}, "electron_density_of_states_mass_mₑ": 16, "effective_density_of_conduction_states_at_300_K_per_cm3": 1.5e+21, "conduction_bottom_at": "near k = (0, 0, 0.61)", "distance_to_the_next_conduction_band_of_its_spin_eV": 0.02, "distance_to_the_conduction_bottom_of_the_other_spin_eV": 0.03, "hole_mass_mₑ": "over 50", "hole_masses_by_direction_mₑ": {"in the ab plane": "over 50", "along c": "over 50"}, "hole_density_of_states_mass_mₑ": 24, "effective_density_of_valence_states_at_300_K_per_cm3": 3e+21, "valence_top_at": "zone-boundary point k = (1, 0, 0)", "distance_to_the_next_valence_band_of_its_spin_eV": 2.87, "distance_to_the_valence_top_of_the_other_spin_eV": 2.89}, "ground_state": {"method": "r²SCAN+U", "program": "dft", "energy_above_hull_meV_per_atom": 12, "magnetic_order": "ferromagnetic", "kind_of_order_is_decided_in_this_method": false}, "notes_on_the_results": {"notes": ["Holes, whose edge lies at the zone-boundary point k = (1, 0, 0): 1000 mₑ in the ab plane and 120 along c, with a harmonic mean of 290. Their density-of-states mass, that of one band with both spins which would hold as many carriers as all their valleys do, is 24.3 mₑ. At the edge's own wavevector, the next band of its spin lies 3.10 eV lower. Among the states within 0.1 eV of the edge, that vertical distance falls to about 2.87 eV. The other spin's edge lies about 2.89 eV lower.", "HSE06 puts the conduction bottom at Γ, so the electrons' masses may differ from these.", "HSE06 puts the valence top at Γ, so the holes' masses may differ from these.", "The gap of these bands, 1.93 eV, is well under HSE06's, 3.65, so their edges may be other states than the real ones, or have other shapes.", "The conduction band may be cerium's 4f, which r²SCAN misplaces.", "The remaining notes are on the crystal's structure and ground state.", "The magnetic order is undecided, since the lowest states are too close to rank with confidence."], "on_the_method": {"known_error": "We have no test on magnets or on bands as narrow as its electrons' and holes', whose masses depend strongly on the functional and the U, and whose real carriers often hop as small polarons."}}, "run_times": {"this_property": ["r²SCAN+U single point with band energies, 5 runs (12 atoms, 6×6×6 k-mesh, spin-polarised): from 17 s (bands at 35 k-points) to 37 s (bands at 320 k-points) on 16 vCPUs, summing to 2.2 min.", "BoltzTraP2, band interpolation and Boltzmann transport (12 atoms, 6 bands, 160 irreducible k-points): 5 s on 4 vCPUs (Intel Xeon).", "Together these used 36 vCPU-minutes."]}}